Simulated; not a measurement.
{"material": "amorphous SiO₂/largely crystalline HfO₂ with an oxide layer of 75% Sr and 25% Eu", "family": "dipole layers between amorphous silica and largely crystalline hafnia", "design": {"dopant": "Eu", "codopant": "Sr", "share": 75}, "added_cations_1e14_per_cm2": {"Eu": 1.81, "Sr": 5.44}, "method": "Learned potentials made this structure. NEP89 quenched the two films, and PET-MAD relaxed them, and then, with every mass set to 25 u, melted the middle of the stack at 5000 K, held it at 3200 K for 4.5 ps, cooled it to 1400 K in 9 ps and then to 100 K, and relaxed it. r²SCAN in VASP at 420 eV (PAW, Γ point, dipole correction) then relaxed it for up to 12 steps, towards 0.12 eV/Å. Atoms tagged 0 stayed where the potentials put them, and those tagged 2 moved as one body. A threshold shift is the vacuum step of a blank, which is the same stack with a layer of HfO₂, less this stack's. The learned potential is poor for open 4f shells, so it melted Y in place of Eu, and only the DFT relaxation tells the two apart. There Eu is trivalent, with its 4f electrons held in the core, so their levels are left out of the gap. Our DFT code has no PAW file of Eu, Gd or Yb with 4f in the core, so VASP calculated these cells. The undoped ones are our DFT code's.", "check_against_measurements": "This method missed its check: for six elements, differences between mean shifts were 0.32 V off, where 0.25 was allowed and predicting no change gives 0.44. That supports a large change's direction, and not its size. The other quantities are unchecked. No measured shift was compared for Eu. Measured with Sr alone, in other stacks: the most negative of five caps of unknown dose (Kirsch et al., Applied Physics Letters, 2008), whose shifts were 0.25 to 0.6 V in size (Sivasubramani et al., VLSI Symposium 2007).", "limits": "There is no silicon channel, gate metal or fixed charge, and the layer was put at the interface by hand. The potentials have no explicit long-range electrostatics. PET-MAD's energies favour large dipoles more than r²SCAN's do, so it probably exaggerates differences between layers. The slab's free faces can set its gap. The melt's height is fixed by an assumed volume for each oxide, which the added thickness mostly repeats.", "note": "This is one small glass. Its step scatters from glass to glass by 0.6 to 1.2 V, depending on the layer, so only the mean of many is a prediction. A state's shares are of its weight inside VASP's PAW spheres, and another division would give other shares.", "zero_of_the_shifts": "The blank only adds HfO₂ to HfO₂, which should shift nothing, yet its vacuum step lies 0.26 ± 0.05 V from that of the stack with no layer, for an unknown cause. So the zero of these shifts is unsure by about that much, and those from the blank were mostly more negative than the measured ones.", "threshold_shift_of_all_cells_V": {"mean": -1.008, "standard_error": 0.083, "cells": 128, "mean_from_the_stack_with_no_layer": -0.743}, "r2SCAN": {"vacuum_step_hafnia_less_silica_eV": 0.029, "slab_gap_eV": 3.79, "highest_filled_state_shares": {"O": 0.87, "Si": 0.0, "Hf": 0.06, "Sr": 0.02, "Eu": 0.05}, "lowest_empty_state_shares": {"O": 0.54, "Si": 0.26, "Hf": 0.06, "Sr": 0.07, "Eu": 0.06}, "threshold_shift_V": -1.925, "largest_force_left_eV_per_angstrom": 0.084, "dopants": {"Eu": {"effective_coordination_number": 6.34, "oxygen_bond_angstrom": 2.345, "share_of_its_oxygens_on_Si": 0.29, "share_of_its_oxygens_on_Hf": 0.79}, "Sr": {"effective_coordination_number": 5.11, "oxygen_bond_angstrom": 2.525, "share_of_its_oxygens_on_Si": 0.65, "share_of_its_oxygens_on_Hf": 0.43}}, "Si_O_Si_bridges": 43, "oxygens_on_one_Si": 11, "O_O_bonds": 0}, "structure_from_the_learned_potentials": {"cell_angstrom": [10.5, 10.5, 29.0], "elements": "O O O O Si Si O Si Si Si Si O O Si O O O O Si O O O Si O O O Si Si O Si Si Si Si O O O O Si O O O Si O Si O O O O Si O O O O O O Si Si O Si O O O O O Si O O O O Si O O Hf O O O O O O O O O O O O O O Hf O Hf O Hf O O Hf O O O O O Hf Hf O Hf O O O O O Hf O Hf Hf Hf O Hf O Hf O Hf O O O O O O Hf Hf Hf O Hf O O O Hf Hf Hf O O O O Hf Hf O O Sr Eu O Sr O O O Sr O O Sr O Sr Sr Eu O", "tags": "11100110101111110100100100100100010101110111101110000011010011101010010111211112112221122211221212112121222222211222121212121112221211212112111211111111111111111", "positions_angstrom": [[1.645, 5.503, 12.924], [1.903, 8.18, 12.125], [7.754, 7.368, 12.727], [1.158, 9.436, 7.233], [10.282, 9.322, 8.039], [6.053, 7.86, 12.569], [3.538, 7.422, 10.195], [3.871, 9.848, 6.547], [1.32, 3.945, 12.409], [7.702, 5.45, 6.498], [4.111, 0.047, 9.422], [5.662, 7.334, 14.104], [0.792, 6.317, 10.623], [8.996, 8.38, 13.118], [6.066, 4.727, 13.748], [9.954, 1.444, 11.075], [6.388, 6.367, 6.299], [5.825, 1.334, 11.754], [8.786, 3.986, 8.892], [4.925, 8.612, 6.377], [10.297, 4.444, 9.158], [4.45, 1.598, 8.868], [5.206, 7.167, 7.06], [7.886, 0.149, 10.352], [5.641, 7.363, 8.625], [8.546, 9.056, 5.459], [5.858, 5.858, 14.879], [4.771, 2.083, 7.355], [7.656, 3.997, 5.764], [1.172, 4.941, 9.82], [1.164, 9.407, 5.621], [3.706, 4.853, 7.955], [9.131, 0.048, 5.862], [4.696, 5.088, 9.335], [3.899, 6.18, 7.02], [8.216, 3.492, 10.344], [9.299, 10.493, 7.492], [9.101, 2.739, 11.596], [7.897, 0.495, 18.233], [4.483, 5.759, 15.693], [9.624, 7.906, 7.578], [9.43, 10.414, 10.737], [4.448, 8.51, 12.386], [6.438, 0.022, 11.122], [5.519, 9.923, 9.904], [0.422, 7.996, 5.213], [3.089, 10.088, 10.639], [6.669, 9.43, 12.325], [4.951, 6.664, 9.902], [3.931, 3.467, 7.124], [6.352, 2.299, 7.223], [4.395, 0.877, 6.312], [0.125, 0.099, 5.156], [2.744, 9.601, 5.362], [3.605, 1.635, 15.461], [3.272, 8.589, 11.325], [9.46, 7.758, 5.943], [9.534, 9.502, 12.053], [7.792, 2.586, 6.57], [8.871, 6.288, 5.723], [10.179, 3.869, 12.134], [8.057, 2.597, 12.772], [8.979, 9.055, 14.558], [8.246, 1.367, 5.58], [4.449, 0.724, 16.46], [8.867, 2.793, 7.781], [1.875, 3.906, 10.869], [2.251, 5.004, 8.654], [7.91, 5.144, 8.104], [1.017, 6.82, 12.165], [3.472, 9.816, 8.135], [10.341, 9.636, 9.625], [4.628, 4.058, 19.554], [3.341, 7.73, 18.15], [1.417, 9.457, 23.842], [5.942, 7.736, 18.012], [3.17, 4.207, 18.203], [10.098, 5.082, 15.317], [5.97, 4.15, 17.937], [6.659, 5.958, 23.844], [3.096, 9.482, 20.122], [8.207, 2.562, 20.214], [1.731, 7.706, 22.025], [9.474, 9.461, 23.792], [9.471, 5.966, 23.799], [8.532, 7.611, 18.08], [0.719, 7.865, 18.528], [5.512, 0.709, 23.413], [4.261, 4.216, 21.832], [8.103, 5.962, 22.322], [5.729, 9.521, 19.831], [4.586, 7.618, 19.707], [4.261, 0.709, 21.827], [6.987, 4.211, 22.029], [7.009, 5.904, 18.047], [6.986, 0.71, 22.028], [3.155, 6.055, 20.155], [4.217, 5.969, 23.79], [0.964, 2.397, 16.226], [0.68, 0.247, 18.775], [5.515, 4.21, 23.416], [4.487, 0.707, 19.809], [6.985, 7.71, 22.031], [7.281, 2.507, 17.846], [1.734, 0.709, 22.025], [9.514, 0.71, 21.838], [9.473, 2.46, 23.793], [6.66, 9.46, 23.844], [1.732, 4.212, 22.019], [2.849, 9.458, 22.308], [4.218, 9.461, 23.782], [9.506, 0.972, 19.679], [2.006, 9.386, 18.233], [0.269, 0.708, 23.42], [9.513, 4.212, 21.84], [5.511, 7.71, 23.417], [5.697, 2.216, 19.44], [0.269, 4.209, 23.42], [8.306, 5.935, 20.137], [0.267, 7.707, 23.423], [8.507, 4.511, 17.965], [1.416, 5.955, 23.843], [8.628, 9.358, 20.134], [1.416, 2.462, 23.836], [5.652, 5.88, 19.71], [1.892, 9.258, 16.246], [9.866, 3.567, 16.489], [2.852, 5.96, 22.311], [8.101, 9.46, 22.321], [4.219, 2.461, 23.781], [9.695, 4.096, 19.688], [6.66, 2.46, 23.84], [9.495, 2.336, 18.172], [4.762, 9.729, 15.954], [8.104, 2.46, 22.319], [9.686, 7.406, 19.795], [2.85, 2.462, 22.306], [3.228, 2.367, 20.164], [0.382, 2.511, 20.201], [9.514, 7.707, 21.838], [3.53, 0.596, 17.932], [1.916, 5.918, 18.453], [7.278, 9.185, 18.587], [4.261, 7.708, 21.829], [5.888, 1.418, 16.756], [1.584, 0.75, 14.628], [1.682, 2.369, 18.437], [7.105, 5.966, 15.932], [5.808, 3.637, 11.62], [8.123, 2.667, 15.935], [10.204, 7.194, 13.046], [0.394, 5.82, 19.983], [8.495, 5.057, 13.682], [1.954, 6.328, 16.489], [0.607, 4.339, 18.07], [10.285, 7.426, 16.046], [5.841, 6.686, 11.261], [7.105, 0.963, 14.47], [2.765, 4.092, 15.468], [3.695, 7.786, 15.95], [1.902, 2.888, 13.396]]}, "structure_after_r2SCAN": {"cell_angstrom": [10.5, 10.5, 29.0], "elements": "O O O O Si Si O Si Si Si Si O O Si O O O O Si O O O Si O O O Si Si O Si Si Si Si O O O O Si O O O Si O Si O O O O Si O O O O O O Si Si O Si O O O O O Si O O O O Si O O Hf O O O O O O O O O O O O O O Hf O Hf O Hf O O Hf O O O O O Hf Hf O Hf O O O O O Hf O Hf Hf Hf O Hf O Hf O Hf O O O O O O Hf Hf Hf O Hf O O O Hf Hf Hf O O O O Hf Hf O O Sr Eu O Sr O O O Sr O O Sr O Sr Sr Eu O", "tags": "11100110101111110100100100100100010101110111101110000011010011101010010111211112112221122211221212112121222222211222121212121112221211212112111211111111111111111", "positions_angstrom": [[1.675, 5.424, 12.875], [1.935, 8.11, 12.126], [7.784, 7.228, 12.658], [1.158, 9.436, 7.233], [10.282, 9.322, 8.039], [6.084, 7.715, 12.529], [3.541, 7.361, 10.173], [3.871, 9.848, 6.547], [1.342, 3.86, 12.357], [7.702, 5.45, 6.498], [4.132, 0.028, 9.424], [5.691, 7.134, 14.038], [0.776, 6.298, 10.613], [8.978, 8.272, 13.082], [6.074, 4.554, 13.616], [9.99, 1.365, 11.027], [6.388, 6.367, 6.299], [5.763, 1.164, 11.71], [8.786, 3.986, 8.892], [4.925, 8.612, 6.377], [10.289, 4.464, 9.118], [4.45, 1.598, 8.868], [5.206, 7.167, 7.06], [7.903, 0.071, 10.331], [5.641, 7.363, 8.625], [8.546, 9.056, 5.459], [5.889, 5.634, 14.794], [4.771, 2.083, 7.355], [7.656, 3.997, 5.764], [1.16, 4.932, 9.8], [1.164, 9.407, 5.621], [3.706, 4.853, 7.955], [9.131, 0.048, 5.862], [4.718, 5.056, 9.294], [3.899, 6.18, 7.02], [8.242, 3.44, 10.328], [9.299, 10.493, 7.492], [9.121, 2.643, 11.56], [7.996, 0.224, 18.053], [4.53, 5.517, 15.611], [9.624, 7.906, 7.578], [9.444, 10.342, 10.734], [4.473, 8.392, 12.378], [6.448, -0.104, 11.073], [5.543, 9.854, 9.815], [0.422, 7.996, 5.213], [3.136, 10.034, 10.652], [6.696, 9.274, 12.238], [4.962, 6.615, 9.88], [3.931, 3.467, 7.124], [6.352, 2.299, 7.223], [4.395, 0.877, 6.312], [0.125, 0.099, 5.156], [2.744, 9.601, 5.362], [3.644, 1.575, 15.459], [3.301, 8.52, 11.317], [9.46, 7.758, 5.943], [9.53, 9.415, 12.04], [7.792, 2.586, 6.57], [8.871, 6.288, 5.723], [10.198, 3.766, 12.11], [8.058, 2.425, 12.699], [8.867, 8.94, 14.519], [8.246, 1.367, 5.58], [4.515, 0.542, 16.306], [8.867, 2.793, 7.781], [1.859, 3.868, 10.807], [2.251, 5.004, 8.654], [7.91, 5.144, 8.104], [1.032, 6.757, 12.159], [3.472, 9.816, 8.135], [10.362, 9.587, 9.621], [4.693, 3.793, 19.375], [3.419, 7.496, 17.956], [1.503, 9.182, 23.633], [6.029, 7.474, 17.853], [3.249, 3.988, 18.028], [10.164, 4.854, 15.172], [6.056, 3.887, 17.8], [6.746, 5.684, 23.636], [3.177, 9.211, 19.936], [8.286, 2.29, 20.003], [1.818, 7.431, 21.816], [9.561, 9.187, 23.584], [9.557, 5.691, 23.591], [8.613, 7.347, 17.9], [0.802, 7.608, 18.387], [5.598, 0.434, 23.205], [4.348, 3.941, 21.623], [8.19, 5.687, 22.114], [5.81, 9.271, 19.634], [4.654, 7.373, 19.513], [4.348, 0.434, 21.618], [7.074, 3.936, 21.82], [7.083, 5.636, 17.935], [7.072, 0.435, 21.82], [3.214, 5.823, 19.962], [4.304, 5.694, 23.581], [0.948, 2.14, 15.971], [0.748, -0.049, 18.623], [5.602, 3.935, 23.208], [4.579, 0.444, 19.626], [7.072, 7.436, 21.823], [7.364, 2.256, 17.736], [1.821, 0.434, 21.816], [9.6, 0.435, 21.63], [9.56, 2.185, 23.585], [6.747, 9.186, 23.636], [1.818, 3.938, 21.81], [2.936, 9.183, 22.1], [4.305, 9.186, 23.573], [9.598, 0.698, 19.491], [2.083, 9.118, 18.082], [0.355, 0.433, 23.211], [9.599, 3.938, 21.631], [5.598, 7.435, 23.209], [5.771, 1.954, 19.28], [0.356, 3.934, 23.212], [8.364, 5.682, 19.938], [0.353, 7.432, 23.214], [8.565, 4.229, 17.82], [1.502, 5.68, 23.634], [8.696, 9.079, 19.949], [1.503, 2.187, 23.627], [5.699, 5.623, 19.532], [1.912, 9.045, 16.093], [9.899, 3.319, 16.319], [2.938, 5.685, 22.103], [8.188, 9.186, 22.112], [4.305, 2.186, 23.572], [9.785, 3.816, 19.502], [6.746, 2.185, 23.632], [9.604, 2.065, 17.986], [4.777, 9.622, 15.589], [8.19, 2.185, 22.111], [9.754, 7.134, 19.608], [2.937, 2.187, 22.098], [3.322, 2.096, 19.969], [0.457, 2.235, 20.01], [9.6, 7.432, 21.63], [3.63, 0.268, 17.762], [1.972, 5.668, 18.287], [7.368, 8.927, 18.413], [4.347, 7.434, 21.62], [5.974, 1.139, 16.663], [1.756, 0.569, 14.454], [1.765, 2.08, 18.196], [7.171, 5.725, 15.8], [5.777, 3.458, 11.573], [8.146, 2.446, 15.809], [10.234, 7.134, 13.056], [0.451, 5.548, 19.782], [8.487, 4.904, 13.628], [1.976, 6.111, 16.336], [0.679, 4.083, 17.862], [10.341, 7.237, 15.926], [5.856, 6.593, 11.22], [7.19, 0.671, 14.439], [2.755, 3.932, 15.366], [3.746, 7.605, 15.716], [1.997, 2.77, 13.255]]}, "run_times": ["melt and quench of 2 cells with the learned potential PET-MAD, 64 runs (161 atoms): 1,931 to 5,747 s each on 4 vCPUs (AMD EPYC, Intel Xeon).", "r²SCAN relaxation in VASP, 128 runs (161 atoms): 1,063 to 5,224 s each on 16 vCPUs (AMD EPYC, Intel Xeon).", "HSE06 single point in VASP, 4 runs (161 atoms): 1,303 to 2,457 s each on 16 vCPUs (AMD EPYC, Intel Xeon)."]}